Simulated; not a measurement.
{"film": "amorphous In–Ga oxide (In:Ga = 1:1)", "defect": "one added H", "method": "Plane-wave PAW DFT in VASP 6.6.1, with the potentials In_d, Ga_d_GW, Zn, O and H, at 450 eV, in a periodic amorphous cell of about 72 metal atoms, made self-consistent at the one k-point (¼, ¼, ¼). Each run begins with a rough one in PBEsol, which in a charged cell gives a BRMIX warning, as it starts from neutral atoms. Every run is a single point at a structure that r²SCAN relaxed in our DFT code, in a cell that a learned potential had quenched. A defect's structure is a minimum from a search about one site. It needn't be the lowest there, nor its charge the stable one. The cell has one defect for about 100 O, and a uniform background cancels any charge. Its O are matched to the perfect film's by the least movement, which also names any vacant site, and a distance from the defect is from the nearest of that site and its H. The O K edge is the absorption of X-rays by one O's 1s electron, in the dipole approximation, as the mean of three polarisations. The cell is made self-consistent, without spin, with a whole 1s electron or half of one taken from that O and from the cell, in the meta-GGA r²SCAN or LAK. With that density held, the empty levels are found at four special k-points. A line's energy is its level, plus the cost in total energy of the whole hole in the same functional, plus one constant for each method, which puts crystalline ZnO's highest peak at 537.6 eV, the median of seven published spectra, which span 1.1 eV. Lines are Gaussians, 1 eV wide at half height, and there are no vibrations or excitations of a second electron. Everything is for 528 to 548 eV. The edge is where the cross-section first reaches 0.25 Mb, the mean energy is weighted by it, and a peak is a maximum that stands out by 3% of the highest. An initial-state shift is the depth of r²SCAN's 1s level with no hole, less the mean in the perfect cell. For that, the levels of the half of the atoms that lie furthest from the defect are aligned with the perfect cell's. The O is the hydroxyl's, or at a vacancy the one within 4 Å whose level the vacancy changes most, up or down. It's compared with the O at the same site of the perfect film. A film's spectrum would be the mean over all its O. The initial-state shifts aren't corrected for the charged defect's periodic images or background. In, Ga and Zn count as bonded to O within 2.65, 2.35 and 2.5 Å, and to H within 2.45, 2.2 and 2.25, and H to O within 1.3.", "film's_making": "The film is modelled by 8 cubic, periodic and stoichiometric cells of 180 atoms, with no surface and no hydrogen of their own. A learned potential cooled each from a melt, at 10 K/ps from 1,900 to 700 K, at no pressure. r²SCAN relaxed the cells to zero pressure, though a cube keeps a shear stress of about 1 GPa, and aged them: it put a vacancy (neutral, and +2) or a proton at each O, or a hydride beside each metal atom, relaxed, undid that and relaxed again, and kept any form that was over 0.04 eV lower with no O–O or metal–metal bond. A wider search can still find lower ones. A sputtered or ALD film isn't made so, and its structure may differ.", "known_errors": "At three sites in r²SCAN with a whole hole, a 3×3×3 mesh in place of the four k-points changed the cross-section by 1% on average, and moved the edge and peaks by at most 0.1 eV, though a faint peak can come or go. No larger cell was tried, and no second code has repeated a spectrum.", "lab_check": "Six measured peaks of crystalline β-Ga₂O₃, In₂O₃ and Mg(OH)₂ were compared with our nearest ones. On the scale that we had fixed beforehand, from the highest peaks of ZnO and MgO, r²SCAN's with a whole hole were 1.0 eV off on average, or 30% of the peaks' spacing, which misses our bar of 15%. That matched different peaks of MgO, so after seeing the spectra we set the scale here on ZnO alone. On it the miss is 0.5 eV (15%) with a whole hole in either functional, which is no fresh test. Half a hole does as well on the oxides, but gives no separate first peak in the hydroxide. The heights weren't checked, and we found no measured spectrum of a film like these or of a defect.", "series": "O K edges: added H atoms in amorphous In–Ga oxide (In:Ga = 1:1)", "cell": {"name": "cell 8, site 88", "atoms_with_no_defect": "In36 Ga36 O108", "side_Å": 13.16, "film's_density_g/cm³": 6.02}, "charge": "+1", "hydrogen_is": "a hydroxyl", "atoms_within_4_Å_of_the_defect_or_described_below,_by_their_numbers_in_this_cell,_xyz_in_Å": "H 180: 0.00 0.00 0.00; O 146: -0.62 0.72 -0.29; O 137: 0.72 -1.27 0.85; O 148: 1.86 1.32 0.47; Ga 63: -1.88 0.30 -1.63; In 25: -0.90 -0.99 2.29; In 15: 0.33 2.61 -0.47; Ga 69: 2.27 -0.42 1.54; O 157: 1.48 -0.95 -2.18; O 85: -2.40 -1.57 0.75; O 127: -1.47 -1.47 -2.14; O 158: -1.84 0.93 2.30; In 0: 2.69 0.57 -1.44; In 31: 1.73 -2.51 -0.81; O 124: -0.92 1.12 -2.97; O 173: 0.60 0.47 3.27; O 88: 3.26 -1.08 -0.01; O 135: -3.21 1.16 -0.73; In 21: -1.86 -2.99 -0.66; Ga 56: -0.47 2.05 2.93; Ga 50: -3.22 1.19 1.13; In 19: 0.11 -0.54 -3.72; O 113: -0.90 3.44 1.34; O 75: -0.50 -3.07 2.42; O 108: 0.01 -3.74 -1.36; O 161: 2.25 2.59 -2.05", "O": "atom 146", "is": "a hydroxyl's O", "neighbours_(and_how_many_O_each_metal_has)": "Ga at 1.88 Å (4 O), In at 2.12 Å (6 O); H at 0.994 Å", "from_the_defect_Å": 0.99, "in_the_perfect_film": "Ga at 1.84 Å (4 O), In at 2.09 Å (5 O), Ga at 2.19 Å (5 O)", "moved_from_there_Å": 0.66, "initial-state_shift_in_r²SCAN_eV": 0.28, "of_which_the_change_from_the_perfect_film_eV": 0.7, "absorption_in_the_perfect_film": {"cross-section_in_Mb_at_every_0.5_eV_from_528_eV": {"r²SCAN, whole hole": "0.00 0.00 0.00 0.00 0.01 0.06 0.15 0.27 0.44 0.63 0.79 0.96 1.03 0.78 0.57 0.63 0.66 0.59 0.56 0.60 0.65 0.60 0.56 0.58 0.67 0.71 0.60 0.44 0.38 0.37 0.35 0.36 0.38 0.40 0.41 0.41 0.44 0.51 0.53 0.45 0.42", "r²SCAN, half a hole": "0.00 0.00 0.00 0.01 0.03 0.09 0.17 0.29 0.46 0.63 0.78 0.92 0.97 0.84 0.76 0.76 0.75 0.77 0.73 0.76 0.77 0.70 0.66 0.68 0.76 0.84 0.73 0.58 0.52 0.45 0.41 0.42 0.45 0.46 0.45 0.45 0.52 0.60 0.55 0.49 0.50", "LAK, whole hole": "0.00 0.00 0.00 0.00 0.02 0.07 0.16 0.27 0.44 0.63 0.78 0.96 1.00 0.76 0.57 0.61 0.61 0.54 0.53 0.57 0.62 0.58 0.54 0.57 0.65 0.69 0.58 0.44 0.37 0.37 0.35 0.35 0.37 0.39 0.40 0.41 0.43 0.49 0.50 0.44 0.41"}, "peaks_in_eV_(and_Mb)": {"r²SCAN, whole hole": "533.8 (1.04), 535.8 (0.67), 538.0 (0.65), 540.4 (0.71), 546.8 (0.54)", "r²SCAN, half a hole": "533.9 (0.98), 537.8 (0.78), 540.5 (0.84), 546.5 (0.60)", "LAK, whole hole": "533.8 (1.02), 535.7 (0.63), 538.0 (0.62), 540.4 (0.69), 546.8 (0.51)"}, "edge_eV": {"r²SCAN, whole hole": 531.43, "r²SCAN, half a hole": 531.35, "LAK, whole hole": 531.42}, "mean_energy_eV": {"r²SCAN, whole hole": 538.75, "r²SCAN, half a hole": 538.88, "LAK, whole hole": 538.73}}, "absorption_with_the_defect": {"cross-section_in_Mb_at_every_0.5_eV_from_528_eV": {"r²SCAN, whole hole": "0.00 0.00 0.00 0.00 0.00 0.00 0.00 0.01 0.03 0.09 0.19 0.32 0.44 0.48 0.51 0.56 0.59 0.63 0.77 0.89 0.90 0.83 0.96 1.39 1.42 1.13 1.01 0.90 0.78 0.65 0.53 0.43 0.38 0.38 0.39 0.39 0.40 0.37 0.32 0.32 0.34", "r²SCAN, half a hole": "0.00 0.00 0.00 0.00 0.00 0.00 0.01 0.02 0.06 0.12 0.22 0.34 0.44 0.47 0.46 0.50 0.53 0.49 0.47 0.52 0.63 0.69 0.83 1.02 1.09 1.18 1.42 1.55 1.46 1.21 0.90 0.66 0.54 0.50 0.49 0.53 0.52 0.45 0.42 0.43 0.40", "LAK, whole hole": "0.00 0.00 0.00 0.00 0.00 0.00 0.00 0.01 0.03 0.08 0.17 0.29 0.41 0.47 0.50 0.56 0.62 0.65 0.78 0.91 0.91 0.81 0.87 1.27 1.39 1.11 0.97 0.89 0.78 0.67 0.55 0.46 0.39 0.37 0.38 0.39 0.39 0.37 0.32 0.32 0.34"}, "peaks_in_eV_(and_Mb)": {"r²SCAN, whole hole": "537.8 (0.91), 539.7 (1.49)", "r²SCAN, half a hole": "535.9 (0.53), 541.5 (1.56), 545.7 (0.54)", "LAK, whole hole": "537.7 (0.93), 539.8 (1.42)"}, "edge_eV": {"r²SCAN, whole hole": 533.22, "r²SCAN, half a hole": 533.14, "LAK, whole hole": 533.34}, "mean_energy_eV": {"r²SCAN, whole hole": 539.94, "r²SCAN, half a hole": 540.64, "LAK, whole hole": 539.98}}, "change_from_the_perfect_film_eV": {"edge": {"r²SCAN, whole hole": 1.79, "r²SCAN, half a hole": 1.8, "LAK, whole hole": 1.92}, "mean energy": {"r²SCAN, whole hole": 1.19, "r²SCAN, half a hole": 1.76, "LAK, whole hole": 1.24}}, "run_times": ["r²SCAN ground state, with core levels and field gradients, in VASP, 2 runs (180 to 181 atoms): 628 to 702 s each on 16 vCPUs (AMD EPYC, Intel Xeon).", "r²SCAN single point with a core hole, and its absorption at that density, in VASP, 2 runs (180 to 181 atoms): 2,946 to 3,077 s each on 16 vCPUs (AMD EPYC, Intel Xeon).", "r²SCAN single point with half a core hole, and its absorption at that density, in VASP, 2 runs (180 to 181 atoms): 2,320 to 2,830 s each on 16 vCPUs (AMD EPYC, Intel Xeon).", "LAK single point with a core hole, and its absorption at that density, in VASP, 2 runs (180 to 181 atoms): 2,119 to 3,154 s each on 16 vCPUs (AMD EPYC, Intel Xeon).", "LAK ground state, with core levels and field gradients, in VASP, 2 runs (180 to 181 atoms): 695 to 817 s each on 16 vCPUs (Intel Xeon)."]}